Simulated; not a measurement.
{"formula": "BaAu2SnBi", "space_group": "I-4m2", "property": "plasma frequency and Fermi velocity", "method": {"name": "r²SCAN+rVV10", "program": "The DFT code and BoltzTraP2 26.3.1", "known_error": "In our tests on 28 metals, its plasma frequencies missed the measured ones by 13% in the median and were mostly too high, most of all in the magnets Fe and FeSn, at 1.7 and 2.6 times the measured."}, "notes": ["BoltzTraP2 interpolated the bands from 6664 irreducible k-points. The sums over the Fermi surface are at 300 K, without spin–orbit coupling. The plasma frequency is Drude's, unscreened. All electrons are taken to have one mean free path λ, which isn't calculated. Correlations that make electrons heavier are left out."], "structure": {"cell": {"a": 4.757, "c": 12.08}, "sites": [["Ba", "2a", 0, 0, 0], ["Au", "4e", 0, 0, 0.3881], ["Sn", "2c", 0, 0.5, 0.25], ["Bi", "2d", 0, 0.5, 0.75]], "relaxed_in": "r²SCAN+rVV10", "starting_structure": "a calculated one from the Alexandria database"}, "values": {"plasma_frequency_eV": 4.04, "rms_fermi_velocity_1e5_m_per_s": 6.71, "resistivity_times_mean_free_path_1e-16_ohm_m2": 21.6, "lowest_plasma_frequency_eV": 3.25, "highest_plasma_frequency_eV": 4.38, "resistivity_times_mean_free_path_along_best_axis_1e-16_ohm_m2": 18.4, "resistivity_times_mean_free_path_along_worst_axis_1e-16_ohm_m2": 32.9}, "ground_state": {"method": "r²SCAN+rVV10", "program": "dft", "energy_above_hull_meV_per_atom": 68, "magnetic_order": "none"}, "notes_on_the_results": {"notes": ["The plasma frequency is 4.38 eV in the ab plane and 3.25 along c, with a root mean square of 4.04. On their own k-mesh, these sums have 0.38 states per eV and atom at the Fermi level.", "The resistivity times λ is 18.4 × 10⁻¹⁶ Ω m² in the ab plane and 32.9 along c, with a harmonic mean of 21.6.", "The remaining notes are on the crystal's structure and ground state.", "The crystal lies 68 meV per atom above another structure of this formula, one built by analogy with a form of BaPt₂SnBi, in space group P2_1/m."]}, "run_times": {"this_property": ["r²SCAN+rVV10 single point with band energies, 2 runs (5 atoms, 400 k-points): 32 s (bands at 153 k-points) and 33 s (bands at 60 k-points) on 4 vCPUs (Intel Xeon).", "r²SCAN+rVV10 single point with band energies, 12 runs (5 atoms, 400 k-points): from 12 s (bands at 338 k-points) to 55 s (bands at 2,221 k-points) on 16 vCPUs, summing to 4.7 min.", "BoltzTraP2, band interpolation and Boltzmann transport, 5 runs (5 atoms, 4 bands): from 7 s (60 irreducible k-points) to 41 s (2,326 irreducible k-points) on 4 vCPUs (AMD EPYC), summing to 77 s.", "BoltzTraP2, band interpolation and Boltzmann transport (5 atoms, 4 bands, 6,664 irreducible k-points): 4.1 min on 32 vCPUs (AMD EPYC).", "Together these used 3.6 vCPU-hours."]}}